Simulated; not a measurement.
{"formula": "MgCd(AsO4)F", "space_group": "C2/c", "property": "effective masses", "method": {"name": "r²SCAN without spin–orbit coupling or phonons, as the bare bands' conductivity masses, averaged over each edge's carriers at 300 K", "program": "The DFT code and BoltzTraP2 26.3.1", "known_error": "We have no test on bands as narrow as its holes', whose masses depend strongly on the functional, and whose real carriers often hop as small polarons, while in our tests the electrons' masses of 12 semiconductors were 8% off HSE06's."}, "notes": ["A carrier's mass is the harmonic mean over directions.", "The distance to the next band is the least at one k-point, among the states within 0.1 eV of the edge.", "The remaining notes are on the crystal's structure and ground state.", "The gap in r²SCAN is typically 20 to 30% too narrow, by our tests."], "structure": {"cell": {"a": 6.608, "b": 8.859, "c": 7.118, "beta": 113.64}, "sites": [["Mg", "4a", 0, 0, 0], ["Cd", "4e", 0, 0.3354, 0.25], ["As", "4e", 0, 0.6786, 0.25], ["O", "8f", 0.1197, 0.2133, 0.6261], ["O", "8f", 0.1777, 0.4399, 0.9243], ["F", "4e", 0, 0.0834, 0.25]], "relaxed_in": "r²SCAN", "starting_structure": "a calculated one from the Open Quantum Materials Database"}, "values": {"electron_mass_mₑ": 0.37, "electron_masses_by_direction_mₑ": {"along b": 0.34, "at 12° from a": 0.37, "at 12° from the normal to the ab plane": 0.4}, "electron_density_of_states_mass_mₑ": 0.36, "effective_density_of_conduction_states_at_300_K_per_cm3": 5.5e+18, "conduction_bottom_at": "Γ", "distance_to_the_next_conduction_band_eV": 2.72, "hole_mass_mₑ": 6.8, "hole_masses_by_direction_mₑ": {"along b": 5.0, "at 2° from the normal to the bc plane": 5.2, "at 2° from c": 21}, "hole_density_of_states_mass_mₑ": 8.3, "effective_density_of_valence_states_at_300_K_per_cm3": 6e+20, "valence_top_at": "Γ", "distance_to_the_next_valence_band_eV": 0.0}, "ground_state": {"method": "r²SCAN", "program": "dft", "energy_above_hull_meV_per_atom": 0, "magnetic_order": "none"}, "run_times": {"this_property": ["r²SCAN single point with band energies, 5 runs (16 atoms, 48 k-points): from 7 s (bands at 88 k-points) to 21 s (bands at 320 k-points) on 16 vCPUs, summing to 59 s.", "BoltzTraP2, band interpolation and Boltzmann transport (16 atoms, 6 bands, 506 irreducible k-points): 8 s on 4 vCPUs (AMD EPYC).", "Together these used 16 vCPU-minutes."]}}